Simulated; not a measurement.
{"formula": "Hg2BeTe3", "space_group": "Cmc2_1", "property": "Seebeck coefficient against doping and temperature", "of": {"carriers": "holes"}, "method": {"name": "Boltzmann equation at a constant relaxation time, on HSE06's bands with spin–orbit coupling, as our own script fitted them to its levels and r²SCAN's", "program": "The DFT code and BoltzTraP2 26.3.1", "known_error": "In our tests on 16 doped crystals with gaps under 1 eV in r²SCAN, it missed 66 measured coefficients by 20 μV/K in the median, and nine in ten by under 70."}, "notes": ["BoltzTraP2 interpolated the bands from 120 k-points that symmetry leaves distinct, and misses further points near the edges by about 1 meV.", "Each mass is that of one parabolic band with as many holes and the same conductivity or Seebeck coefficient.", "The values without an axis are for grains of all orientations side by side.", "While one sign of carrier conducts, the coefficient depends on how the relaxation time changes with energy, and not on its length. The second set of values has scattering in proportion to the density of states, which in doped crystals missed measurements by more, nearly always falling short, and sometimes had the wrong sign.", "Doping only moves the Fermi level in the static crystal's bands, which is crude at 10²¹ per cm³. Phonon drag and polarons are left out, and whether the crystal can be so doped or so heated isn't calculated.", "The remaining notes are on the crystal's structure and ground state.", "Without spin–orbit coupling, a narrow gap in r²SCAN+rVV10 of a compound of Sb, Te, Hg or Tl can be too wide as well as too narrow.", "With spin–orbit coupling a gap in r²SCAN+rVV10 is usually too narrow, so it needn't be nearer the real one than the gap without."], "caution": "Some of these results are doubtful; see the notes after them.", "structure": {"cell": {"a": 13.102, "b": 7.596, "c": 7.195}, "sites": [["Hg", "8b", 0.1584, 0.1696, 0], ["Be", "4a", 0, 0.3459, 0.494], ["Te", "4a", 0, 0.3686, 0.8377], ["Te", "8b", 0.1506, 0.1866, 0.391]], "relaxed_in": "r²SCAN+rVV10", "starting_structure": "a calculated one from the Open Quantum Materials Database"}, "values": {"net_doping_per_cm3": [1e+18, 1e+19, 1e+20, 1e+21], "seebeck_coefficient_microvolt_per_K": {"300 K": [346, 175, 85, null], "600 K": [488, 299, 149, 43], "900 K": [559, 372, 197, 64]}, "seebeck_coefficient_with_scattering_by_density_of_states_microvolt_per_K": {"300 K": [258, 89, 38, null], "600 K": [380, 194, 77, 7], "900 K": [396, 268, 116, 14]}, "seebeck_coefficient_by_axis_microvolt_per_K": {"a": {"300 K": [334, 159, 72, null], "600 K": [464, 275, 134, 39], "900 K": [539, 351, 182, 57]}, "b": {"300 K": [345, 176, 85, null], "600 K": [489, 300, 150, 46], "900 K": [560, 374, 198, 66]}, "c": {"300 K": [405, 230, 104, null], "600 K": [541, 347, 170, 45], "900 K": [592, 404, 215, 69]}}, "conductivity_over_relaxation_time_1e18_per_ohm_m_s": {"300 K": [0.084, 0.72, 5.0, null], "600 K": [0.06, 0.58, 5.0, 40], "900 K": [0.053, 0.52, 4.8, 38]}, "conductivity_over_relaxation_time_by_axis_1e18_per_ohm_m_s": {"a": {"300 K": [0.14, 1.1, 6.1, null], "600 K": [0.084, 0.79, 5.9, 41], "900 K": [0.066, 0.64, 5.5, 38]}, "b": {"300 K": [0.086, 0.73, 5.2, null], "600 K": [0.062, 0.59, 5.1, 42], "900 K": [0.054, 0.53, 5.0, 40]}, "c": {"300 K": [0.031, 0.31, 3.8, null], "600 K": [0.035, 0.36, 3.9, 37], "900 K": [0.038, 0.38, 4.0, 35]}}, "undoped_seebeck_coefficient_microvolt_per_K": {"600 K": -514, "900 K": -351}, "undoped_seebeck_coefficient_with_scattering_by_density_of_states_microvolt_per_K": {"600 K": -780, "900 K": -525}, "undoped_seebeck_coefficient_by_axis_microvolt_per_K": {"a": {"600 K": -400, "900 K": -310}, "b": {"600 K": -516, "900 K": -369}, "c": {"600 K": -643, "900 K": -380}}, "undoped_conductivity_over_relaxation_time_1e18_per_ohm_m_s": {"600 K": 0.00024, "900 K": 0.0094}, "undoped_conductivity_over_relaxation_time_by_axis_1e18_per_ohm_m_s": {"a": {"600 K": 0.00026, "900 K": 0.01}, "b": {"600 K": 0.00025, "900 K": 0.0099}, "c": {"600 K": 0.00022, "900 K": 0.0083}}, "undoped_carriers_of_each_sign_per_cm3": {"600 K": 760000000000000.0, "900 K": 3.6e+16}, "fermi_level_below_the_valence_band_top_eV": {"300 K": [-0.04, 0.03, 0.16, null], "600 K": [-0.15, -0.03, 0.13, 0.5], "900 K": [-0.29, -0.11, 0.1, 0.48]}, "conductivity_mass_in_electron_masses": {"300 K": [0.34, 0.39, 0.56, null], "600 K": [0.47, 0.49, 0.57, 0.71], "900 K": [0.54, 0.54, 0.59, 0.74]}, "seebeck_mass_in_electron_masses": {"300 K": [0.32, 0.36, 0.64, null], "600 K": [0.48, 0.5, 0.65, 0.73], "900 K": [0.59, 0.6, 0.67, 0.73]}, "highest_power_factor_over_relaxation_time_1e10_W_per_m_K2_s": {"300 K": 3.7, "600 K": 12, "900 K": 22}, "doping_at_that_power_factor_per_cm3": {"300 K": 1e+20, "600 K": 2e+20, "900 K": 3e+20}, "seebeck_coefficient_at_that_power_factor_microvolt_per_K": {"300 K": 73, "600 K": 108, "900 K": 128}, "with_a_coefficient_of_at_least_100_microvolt_per_K": {"highest_power_factor_over_relaxation_time_1e10_W_per_m_K2_s": {"300 K": 3.2}, "doping_at_that_power_factor_per_cm3": {"300 K": 6e+19}, "seebeck_coefficient_at_that_power_factor_microvolt_per_K": {"300 K": 101}}, "gap_of_these_bands_eV": 0.93}, "ground_state": {"method": "r²SCAN+rVV10", "program": "dft", "energy_above_hull_meV_per_atom": 13, "magnetic_order": "none"}, "notes_on_the_results": {"notes": ["The bands are r²SCAN's, corrected by a fit to HSE06's own levels at 38 k-points. Near the edges the fit misses a point that is left out of it by about 2 meV, on average.", "The bands have a gap of 0.93 eV, against a gap of 0.59 eV in r²SCAN with spin–orbit coupling.", "Within 0.3 eV of their top, the valence bands have maxima at Γ (one valley) and at Γ (one valley, 0.12 eV lower).", "The undoped values hang on the gap, and the coefficient above all on the assumption that electrons and holes have the same relaxation time. At 600 and 900 K they hold only for a perfect crystal, since a real one's defects can outnumber so few carriers. At 300 K the gap is too wide for the sums to give them.", "A null Seebeck coefficient at one doping is where the Fermi level would lie over 0.5 eV beyond the gap, which wasn't calculated.", "The highest power factor is sought among the dopings of 10¹⁷ to 10²¹ per cm³ that give the coefficient the carriers' own sign, and leave the Fermi level within 0.5 eV of the gap. At 300 K its coefficient is under 100 μV/K in size, so the carriers' own conduction of heat would leave a poor thermoelectric."]}, "run_times": {"this_property": ["r²SCAN single point, 2 runs (12 atoms): 13 s (36 k-points) and 36 s (120 k-points) on 4 vCPUs (AMD EPYC).", "r²SCAN single point with band energies (12 atoms, 72 k-points, bands at 76 k-points): 22 s on 16 vCPUs (Intel Xeon).", "r²SCAN single point with band energies (12 atoms, 72 k-points, bands at 4 k-points): 22 s on 4 vCPUs (AMD EPYC).", "r²SCAN+SOC single point with band energies, 5 runs (12 atoms, 60 k-points): from 24 s (bands at 8 k-points) to 61 s (bands at 62 k-points) on 16 vCPUs (AMD EPYC), summing to 3.2 min.", "Gaussian-process model of a hybrid's correction to the bands, 3 runs: 1 to 2 s each on 4 vCPUs (AMD EPYC), summing to 5 s.", "HSE06+SOC single point with band energies, 5 runs (12 atoms, 3×3×3 k-mesh, bands at 6 k-points, light settings): 2.2 to 2.5 min each on 32 vCPUs (AMD EPYC), summing to 12 min.", "BoltzTraP2, band interpolation and Boltzmann transport (12 atoms, 14 bands, 120 irreducible k-points): 10 s on 4 vCPUs (AMD EPYC).", "BoltzTraP2, band interpolation and search for valleys (12 atoms, 14 bands, 120 irreducible k-points): 9 s on 4 vCPUs (AMD EPYC).", "Together these used 7.3 vCPU-hours."]}}